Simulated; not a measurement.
{"property": "hyperfine couplings of a paramagnetic defect, as ESR and ENDOR would see them", "host": "rock-salt MgO", "formula": "MgO", "defect": "Na on a site of Mg next to a vacancy of Mg", "symbol": "Na_Mg–v_Mg", "charge": -1, "spin_S": "1", "method": "Every coupling is calculated by DFT, and not measured, in the plane-wave PAW program VASP 6.6.1 (a patched build), with the tensors as in Szász, Hornos, Marsman and Gali (Phys. Rev. B 88, 075202). Each is under its method's name: the screened hybrid HSE06; DD-PBE0, an unscreened hybrid with a share of 1/ε∞ = 0.333 of exact exchange (with ε∞ from r²SCAN in our DFT code); the meta-GGA r²SCAN; or the GGA PBEsol. With less exact exchange a trapped carrier tends to spread further. The cell has 160 sites, on r²SCAN's lattice from our DFT code, with the Γ point alone, a cutoff of 405 eV and the PAW files Mg_pv, Na_pv and O. The starting structure and the spin came from an earlier search over sites, shapes and spins, in r²SCAN and HSE06 in our DFT code. HSE06 relaxed it at that spin, aiming at forces under 0.05 eV/Å. Each method was then made self-consistent at that one structure and spin, from HSE06's orbitals. The contact term includes VASP's perturbative term for the core's polarisation at O, which VASP finds with a GGA's potential in every method. It leaves out the frozen core's polarisation at Mg and Na. No zero-field splitting is given, since this method can't give one for spins on heavier atoms or on separate anions. The calculation is scalar-relativistic, with no spin–orbit coupling, and so has no g shift and no orbital term. It has no vibrations either. Nuclear spins, moments and abundances are from EasySpin's table, after Stone (IAEA INDC(NDS)-0658 and 0650).", "lab_check": "For nuclei other than transition-metal guests' own, the method passed its check against 73 measured couplings of 45 centres: HSE06's median error in a coupling's size was 7%, with 65 within 30%. DD-PBE0's was 7%, r²SCAN's 10% and PBEsol's 19%. HSE06's median error in 16 measured quadrupole couplings' sizes was 8%, and 58 of 71 centres had the point group of their source's model. Signs weren't checked, and many of the measured values were read from abstracts or from others' tables. Another 8 measured centres have no finished calculation.", "known_error": "In tests in HSE06 on a few centres, the largest coupling of the atom with the most spin changed by up to 7% in a cell twice as large (5 centres, in SiC, AlN, Si₃N₄ and HfO₂), by up to 3% with a higher cutoff and finer grids (9 centres), and by under 1% when relaxed further (10). In the first two of those tests, weaker couplings changed by up to 11% and 6%. All of those were at the Γ point. For five more centres in smaller cells of InGaZnO₄, In₂O₃ and ZnO, three of them at a mean-value point, the higher cutoff and finer grids changed none by over 4%. In narrower gaps the spin reaches further, and the errors are larger: for Se⁺ in Si, in PBEsol, 512 sites on a mesh changed the nearest Si's coupling by about 20%, and a weaker one by over a factor of two. Each PAW file was tested on a few small radicals or free ions, against all-electron X2C in PySCF in the same functional, with the coupling's operator by our own code. Each isotope below has VASP's error in a for the worst test with s-like spin, and for the worst with pure p or d spin, whose a comes from polarisation alone, where there was such a test. Those errors are percentages of the all-electron HSE06 value, and a positive one lies on the side away from zero. With p or d spin, much of r²SCAN's and PBEsol's difference from HSE06 in a is this error in the core's treatment, so b and the atoms' spins compare the functionals more fairly. The field gradients weren't tested in that way. Quadrupole couplings of B, Zn, Ga, Ge and In may be somewhat off. Searching 61 defects again, with three times the random moves, found a lower state at 7 of their 183 stable charges (4%).", "definitions": "Couplings are for H = S·A·I, with the state's whole spin S, and include the sign of the isotope's magnetic moment. The isotropic part a is the contact term. The axial part b is half of the dipolar principal value of largest size, so an axial tensor has a + 2b along its axis and a − b across it. At g = 2, 28.0 MHz splits a line by 1 mT. Vzz is the electric field gradient's principal value of largest size, and η is |Vxx − Vyy|/|Vzz|. In the methods other than HSE06, b and Vzz are from the principal values whose axes lie nearest to HSE06's. An atom's spin is the net spin, in electrons, of all the space that is nearer to it than to any other atom, so a vacancy's is shared among its neighbours. The parts by angular momentum are those within its PAW sphere, which misses much of a diffuse orbital and can take in some of a neighbour's. Places are in Å from the defect's middle. They and the axes are in the Cartesian frame of the primitive cell below. A small v is a vacancy.", "structure_in_HSE06": {"in_words": "One Na lies on a 6-fold site of Mg, with 6 O at 2.21 to 2.25 Å. A 6-fold site of Mg is empty, 2.95 Å from the Na.", "atoms_as_element_x_y_z_spin": ["Na 0.00 1.04 -1.04 0.00", "O 0.00 -1.20 -1.12 0.80", "O 0.00 1.12 1.20 0.80", "O 2.21 1.05 -1.05 0.00", "O -2.21 1.05 -1.05 0.00", "O 2.21 -1.03 1.02 0.06", "O -2.21 -1.02 1.02 0.06", "O 0.00 1.05 -3.27 0.01", "O 0.00 3.27 -1.05 0.01", "O 0.00 -1.04 3.29 0.02", "O 0.00 -3.29 1.04 0.02", "Mg 2.03 -1.04 3.08 0.00", "Mg 0.00 -3.08 3.08 0.00", "Mg -2.04 -1.04 3.09 0.00", "Mg -2.04 -3.09 1.04 0.00", "Mg 2.04 -3.09 1.04 0.00"]}, "spin_on_all_atoms_by_element": {"HSE06": {"Mg": -0.02, "Na": 0.0, "O": 2.02}, "DD-PBE0": {"Mg": -0.01, "Na": 0.0, "O": 2.01}, "r²SCAN": {"Mg": -0.03, "Na": 0.0, "O": 2.03}, "PBEsol": {"Mg": -0.01, "Na": 0.0, "O": 2.02}}, "isotopes": {"²³Na": {"I": "3/2", "γ/2π_MHz/T": 11.269, "Q_barn": 0.104, "natural_abundance_percent": 100.0, "tests_on_radicals": {"with s-like spin": {"all_electron_a_in_HSE06_MHz": 877, "VASP's_error_percent": {"HSE06": -3, "r²SCAN": -13, "PBEsol": -3}}}}, "¹⁷O": {"I": "5/2", "γ/2π_MHz/T": -5.774, "Q_barn": -0.0256, "natural_abundance_percent": 0.038, "tests_on_radicals": {"with s-like spin": {"all_electron_a_in_HSE06_MHz": -275, "VASP's_error_percent": {"HSE06": 3, "r²SCAN": 15, "PBEsol": 6}}, "with pure p spin": {"all_electron_a_in_HSE06_MHz": -58.8, "VASP's_error_percent": {"HSE06": 5, "r²SCAN": 69, "PBEsol": 19}}, "VASP's_error_in_b_in_HSE06_percent": 2}}, "²⁵Mg": {"I": "5/2", "γ/2π_MHz/T": -2.608, "Q_barn": 0.199, "natural_abundance_percent": 10.0, "tests_on_radicals": {"with s-like spin": {"all_electron_a_in_HSE06_MHz": -177, "VASP's_error_percent": {"HSE06": 0, "r²SCAN": -6, "PBEsol": 0}}, "VASP's_error_in_b_in_HSE06_percent": 1}}}, "about_the_shells": "No symmetry was imposed on the runs. The approximate point group has those of the crystal's operations that keep the nearby atoms within 0.07 Å (0.2 Å in a flexible network, if its bonds match), and the main spins and their couplings within 15%, in HSE06 or on a mesh if one was run. Spins and tensors are averaged over it, since the supercell and its k-point often have less symmetry than the defect. Where they split like nuclei by more than that, the group found is too low. A shell is the nuclei of one element that lie about as far from the defect's middle and whose principal values match within about 5% of the largest, by symmetry or by chance. Its values are their mean, and its place, neighbours and axis are those of one of them. Only the defect's own atoms, those with the most spin and the most strongly coupled are given, and none that lies nearly as close to the defect's image in the next cell. The values are for one frozen structure, whose spin can be gathered on fewer atoms than ESR finds. A real centre that hops or tunnels between like distortions shows their average, and one on another of the host's sites may differ.", "approximate_point_group": "C2v", "shells": [{"nucleus": "²³Na", "count": 1, "role": "the defect's own", "place_Å": "0.00 1.04 -1.04", "from_the_nearest_atom_with_the_most_spin_Å": 2.25, "neighbours": "6 O at 2.21 to 2.25 Å", "spin_on_each_atom": {"HSE06": -0.001, "DD-PBE0": 0.0, "r²SCAN": -0.003, "PBEsol": -0.003}, "spin_in_its_sphere_in_HSE06": {"s": -0.001, "p": -0.001}, "isotropic_a_MHz": {"HSE06": -3.04, "DD-PBE0": -2.74, "r²SCAN": -3.44, "PBEsol": -3.94}, "axial_b_MHz": {"HSE06": -0.75, "DD-PBE0": -0.81, "r²SCAN": -0.51, "PBEsol": -0.42}, "principal_values_in_HSE06_MHz": [-4.54, -2.75, -1.82], "axis_of_b_in_HSE06": "1.00 0.00 0.00", "quadrupole_coupling_eQVzz/h_MHz": {"HSE06": -2.19, "DD-PBE0": -2.42, "r²SCAN": -1.59, "PBEsol": -1.0}, "η_in_HSE06": 0.5}, {"nucleus": "¹⁷O", "count": 2, "role": "the one with the most spin in HSE06", "place_Å": "0.00 -1.20 -1.12", "neighbours": "4 Mg at 2.02 to 2.17 Å and 1 Na at 2.25 Å", "spin_on_each_atom": {"HSE06": 0.801, "DD-PBE0": 0.854, "r²SCAN": 0.668, "PBEsol": 0.529}, "spin_in_its_sphere_in_HSE06": {"s": 0.011, "p": 0.637}, "isotropic_a_MHz": {"HSE06": -20.5, "DD-PBE0": -23.2, "r²SCAN": -39.2, "PBEsol": -10.5}, "core's_part_of_a_in_HSE06_MHz": 49.6, "axial_b_MHz": {"HSE06": -59.2, "DD-PBE0": -62.7, "r²SCAN": -49.9, "PBEsol": -37.0}, "principal_values_in_HSE06_MHz": [-139, 38.7, 38.7], "axis_of_b_in_HSE06": "0.00 0.26 0.96", "quadrupole_coupling_eQVzz/h_MHz": {"HSE06": -15.4, "DD-PBE0": -16.4, "r²SCAN": -12.7, "PBEsol": -9.12}, "η_in_HSE06": 0.1}, {"nucleus": "¹⁷O", "count": 2, "place_Å": "0.00 3.14 3.11", "from_the_nearest_atom_with_the_most_spin_Å": 2.78, "neighbours": "6 Mg at 2.09 to 2.16 Å", "spin_on_each_atom": {"HSE06": 0.067, "DD-PBE0": 0.055, "r²SCAN": 0.077, "PBEsol": 0.079}, "spin_in_its_sphere_in_HSE06": {"s": 0.002, "p": 0.06}, "isotropic_a_MHz": {"HSE06": -4.6, "DD-PBE0": -5.05, "r²SCAN": -5.98, "PBEsol": -2.49}, "core's_part_of_a_in_HSE06_MHz": 4.88, "axial_b_MHz": {"HSE06": -5.9, "DD-PBE0": -5.01, "r²SCAN": -6.5, "PBEsol": -6.24}, "principal_values_in_HSE06_MHz": [-16.4, 1.31, 1.28], "axis_of_b_in_HSE06": "0.00 0.71 0.70", "quadrupole_coupling_eQVzz/h_MHz": {"HSE06": -1.27, "DD-PBE0": -1.08, "r²SCAN": -1.31, "PBEsol": -1.18}, "η_in_HSE06": 0.4}, {"nucleus": "¹⁷O", "count": 2, "place_Å": "2.21 -1.03 1.02", "from_the_nearest_atom_with_the_most_spin_Å": 3.08, "neighbours": "5 Mg at 2.02 to 2.07 Å", "spin_on_each_atom": {"HSE06": 0.062, "DD-PBE0": 0.043, "r²SCAN": 0.102, "PBEsol": 0.11}, "spin_in_its_sphere_in_HSE06": {"s": 0.002, "p": 0.056}, "isotropic_a_MHz": {"HSE06": -4.05, "DD-PBE0": -3.97, "r²SCAN": -6.93, "PBEsol": -2.65}, "core's_part_of_a_in_HSE06_MHz": 4.46, "axial_b_MHz": {"HSE06": -4.66, "DD-PBE0": -3.37, "r²SCAN": -7.3, "PBEsol": -7.03}, "principal_values_in_HSE06_MHz": [-13.4, 1.46, -0.23], "axis_of_b_in_HSE06": "0.92 -0.28 0.28", "quadrupole_coupling_eQVzz/h_MHz": {"HSE06": 0.89, "DD-PBE0": 0.9, "r²SCAN": 0.96, "PBEsol": 1.08}, "η_in_HSE06": 0.68}, {"nucleus": "²⁵Mg", "count": 2, "place_Å": "0.00 -1.00 -3.28", "from_the_nearest_atom_with_the_most_spin_Å": 2.17, "neighbours": "6 O at 2.02 to 2.17 Å", "spin_on_each_atom": {"HSE06": 0.009, "DD-PBE0": 0.01, "r²SCAN": 0.007, "PBEsol": 0.007}, "spin_in_its_sphere_in_HSE06": {"s": -0.002, "p": 0.001, "d": 0.003}, "isotropic_a_MHz": {"HSE06": 2.37, "DD-PBE0": 2.07, "r²SCAN": 2.1, "PBEsol": 1.45}, "axial_b_MHz": {"HSE06": -0.49, "DD-PBE0": -0.54, "r²SCAN": -0.4, "PBEsol": -0.32}, "principal_values_in_HSE06_MHz": [2.87, 2.86, 1.4], "axis_of_b_in_HSE06": "0.00 0.00 1.00", "quadrupole_coupling_eQVzz/h_MHz": {"HSE06": 4.98, "DD-PBE0": 5.7, "r²SCAN": 3.4, "PBEsol": 1.73}, "η_in_HSE06": 0.34}, {"nucleus": "²⁵Mg", "count": 2, "place_Å": "0.00 -3.22 -0.98", "from_the_nearest_atom_with_the_most_spin_Å": 2.02, "neighbours": "6 O at 2.02 to 2.16 Å", "spin_on_each_atom": {"HSE06": -0.005, "DD-PBE0": -0.005, "r²SCAN": -0.005, "PBEsol": -0.003}, "spin_in_its_sphere_in_HSE06": {"s": -0.001, "p": -0.002, "d": -0.001}, "isotropic_a_MHz": {"HSE06": 1.5, "DD-PBE0": 1.48, "r²SCAN": 1.35, "PBEsol": 1.27}, "axial_b_MHz": {"HSE06": -0.16, "DD-PBE0": -0.17, "r²SCAN": -0.12, "PBEsol": -0.1}, "principal_values_in_HSE06_MHz": [1.67, 1.65, 1.18], "axis_of_b_in_HSE06": "0.00 1.00 0.02", "quadrupole_coupling_eQVzz/h_MHz": {"HSE06": 3.0, "DD-PBE0": 2.83, "r²SCAN": 3.58, "PBEsol": 3.7}, "η_in_HSE06": 0.6}, {"nucleus": "²⁵Mg", "count": 4, "place_Å": "2.14 1.01 1.03", "from_the_nearest_atom_with_the_most_spin_Å": 2.15, "neighbours": "6 O at 2.04 to 2.15 Å", "spin_on_each_atom": {"HSE06": -0.006, "DD-PBE0": -0.005, "r²SCAN": -0.006, "PBEsol": -0.004}, "spin_in_its_sphere_in_HSE06": {"s": -0.001, "p": -0.001, "d": -0.001}, "isotropic_a_MHz": {"HSE06": 1.15, "DD-PBE0": 1.09, "r²SCAN": 1.17, "PBEsol": 1.15}, "axial_b_MHz": {"HSE06": -0.12, "DD-PBE0": -0.13, "r²SCAN": -0.07, "PBEsol": -0.06}, "principal_values_in_HSE06_MHz": [1.31, 1.23, 0.92], "axis_of_b_in_HSE06": "1.00 0.03 0.01", "quadrupole_coupling_eQVzz/h_MHz": {"HSE06": 4.42, "DD-PBE0": 4.8, "r²SCAN": 3.53, "PBEsol": 2.43}, "η_in_HSE06": 0.39}], "agreement_between_methods": {"about": "Each is against HSE06. The overlap is 1 − Σ|s − s′|/Σ(|s| + |s′|) over all atoms, and is 1 where their spins are the same. The counts and the mean are over the shells above that have a principal value of 5 MHz or more in HSE06, and the mean is of the changes' sizes, in the principal value whose axis lies nearest to that of HSE06's largest.", "DD-PBE0": {"overlap_of_the_atoms'_spins": 0.95, "shells_with_the_same_sign_of_a": "3 of 3", "same_strongest_shell": true, "mean_change_in_the_largest_principal_value_percent": 12}, "r²SCAN": {"overlap_of_the_atoms'_spins": 0.87, "shells_with_the_same_sign_of_a": "3 of 3", "same_strongest_shell": true, "mean_change_in_the_largest_principal_value_percent": 26}, "PBEsol": {"overlap_of_the_atoms'_spins": 0.74, "shells_with_the_same_sign_of_a": "3 of 3", "same_strongest_shell": true, "mean_change_in_the_largest_principal_value_percent": 24}}, "host_crystal": {"space_group": "Fm-3m", "primitive_cell_Å": ["2.1019 -2.1019 0.0000", "-2.1019 0.0000 -2.1019", "2.1019 2.1019 0.0000"], "supercell_matrix": [[1, 4, 5], [-1, -2, 3], [3, -2, -1]], "nearest_image_Å": 12.6}, "run_times": ["a rough start in PBEsol or PBEsol+U, an HSE06 relaxation, and the couplings in HSE06 and then in the three other methods, in VASP (159 atoms): 3,198 s on 16 vCPUs (AMD EPYC)."]}